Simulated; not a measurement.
{"formula": "Sr2PdPuO6", "space_group": "R-3", "property": "refractive index and optical absorption", "method": {"name": "r²SCAN by independent particles, moved to HSE06's gap, without excitons, local fields, phonons or spin–orbit coupling", "program": "dft", "known_error": "We have no test on magnets, and in our tests on 54 other crystals with direct gaps over 1.2 eV, it missed the refractive index measured below the gap by 3% on average."}, "notes": ["Spin–orbit coupling, which is left out, splits a partly filled f shell, and may change the gap and this spectrum markedly.", "The onsets share the error of HSE06's gap. We have no test on such magnets, and in our tests on four magnetic dioxides of actinides HSE06 missed the measured gap by 0.3 eV on average.", "The remaining notes are on the crystal's structure and ground state.", "A partly filled 5f shell has several states in r²SCAN, and a calculation can end in one that is up to 0.1 eV per atom above the lowest, with another gap and another ranking of the magnetic orders.", "r²SCAN puts the filled 5f levels of plutonium too high and the empty ones too low, so the real gap may be much wider than r²SCAN's, as it was by 1.5 to 2 eV in our tests of three dioxides.", "The ground state's two gaps alone don't show whether spin–orbit coupling has inverted the bands.", "With spin–orbit coupling a gap in r²SCAN is usually too narrow, unless the bands are inverted, so it needn't be nearer the real one than the gap without.", "r²SCAN can choose the wrong magnetic order, or give one to a crystal that really has none."], "caution": "Some of these results are doubtful; see the notes after them.", "values": {"refractive_index_at_long_wavelengths": 2.88, "electronic_permittivity": 8.28, "refractive_index_at_589_nm": 5.08, "refractive_index_at_589_nm_by_polarisation": {"across c": 5.55, "along c": 4.0}, "birefringence_at_long_wavelengths": 0.134, "birefringence_at_589_nm": 1.565, "abbe_number": null, "onset_of_direct_absorption_at_1_per_μm_eV": 2.05, "onset_above_band_gap_eV": 0.01, "onset_of_direct_absorption_at_10_per_μm_eV": 2.1, "direct_absorption_at_589_nm_per_μm": 11, "efficiency_of_an_ideal_solar_cell_0.5_μm_thick_by_direct_absorption_percent": 21.5}, "structure": {"cell": {"a": 5.868, "c": 13.949}, "sites": [["Sr", "6c", 0, 0, 0.2446], ["Pd", "3a", 0, 0, 0], ["Pu", "3b", 0, 0, 0.5], ["O", "18f", 0.0152, 0.4376, 0.749]], "relaxed_in": "r²SCAN", "starting_structure": "a calculated one from the Open Quantum Materials Database"}, "ground_state": {"method": "r²SCAN", "program": "dft", "energy_above_hull_meV_per_atom": 78, "magnetic_order": "ferromagnetic", "kind_of_order_is_decided_in_this_method": false}, "notes_on_the_results": {"notes": ["Every transition is moved up by 1.57 eV, which makes the least direct gap 2.05 eV, as in HSE06. That is also its band gap, to within 0.02 eV.", "The transition across r²SCAN's least direct gap, at Γ, is allowed: its Kane energy 2|p|²/m is 1.62 eV, as a mean over polarisations (2.4 across c and 0.00 along c). That is summed over the 2 transitions within about 0.03 eV of the lowest.", "The polarisations' onsets lie close together: their spread, from where one reaches 1 per μm to where all do, is 0.06 eV.", "Up to 9 eV, the mean ε₂, smoothed by 0.1 eV, has peaks of 21 at 2.5 eV, 2.7 at 3.4 eV, 7.3 at 4.9 eV and 5.3 at 6.7 eV.", "Light of 589 nm lies above the direct gap, so the index there is the real part of a complex one, which we haven't tested and which can change fast with the wavelength. The mean index rises by 0.1483 from 656 to 486 nm, for an Abbe number of 27.8, which doesn't count, since the crystal absorbs at or near those wavelengths.", "Sunlight (AM1.5G) offers 13.6 mA/cm² above the band gap of 2.04 eV, of which a film 500 nm thick on a mirror, with no reflection at its front, absorbs 13.4. With only the radiative loss of a perfect absorber with that gap, a film's efficiency would be 21.5%. That is as uncertain as the absorption near the edge.", "The shift exceeds the gap that it corrects, so the strength of the absorption near the edge is uncertain. Where that absorption is strong, the index is uncertain too, even at long wavelengths. In a magnet one shift for all transitions is crude, and those within an ion's own shell, which colour many such crystals, are missing. With Pu, spin–orbit coupling could lower the edge by anything from almost nothing to about 1.2 eV, and no value from this spectrum is corrected for that. r²SCAN misplaces the f levels of Pu, so the transitions from or to them are unreliable.", "HSE06 can hold up moments and open a false gap in a compound of a 4d or 5d metal that is really a metal, as many ruthenates and molybdates are.", "The remaining notes are on the crystal's structure and ground state.", "The crystal's relaxation began in space group P-1 with 10 atoms in the primitive cell, and ended within 0.03 Å of the higher symmetry of space group R-3.", "Started from a learned potential's guess instead, DFT relaxes the crystal into another form, with space group C2/m and 14.95 Å³ per atom, which is 31 meV per atom lower, and which the energy above the hull doesn't count.", "The ground state's moments on plutonium are the spins alone, without the orbital moments that spin–orbit coupling brings. The real moments on plutonium, and their order, may be quite different, or they may vanish."]}, "run_times": {"this_property": ["HSE06 single point with band energies, 2 runs (10 atoms, 60 k-points, bands at 9 k-points, spin-polarised): 4.5 to 5.3 min each on 16 vCPUs (Intel Xeon).", "PBEsol+U single point, 2 runs (10 atoms, 3×3×3 k-mesh, spin-polarised): 9 to 10 s each on 4 vCPUs (Intel Xeon).", "PBEsol+U search for the lowest filling of the orbitals (10 atoms, 3×3×3 k-mesh, spin-polarised, light settings): 22 s on 4 vCPUs (Intel Xeon).", "r²SCAN single point with independent-particle optics, 2 runs (10 atoms, 320 k-points, spin-polarised): 82 s (1 k-point for the optics, 40 empty bands) and 5.7 min (58 empty bands, k·p interpolation between the k-points) on 16 vCPUs.", "Together these used 4.6 vCPU-hours."]}}